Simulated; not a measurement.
{"formula": "Ba4PdSn", "space_group": "C2/c", "property": "relaxed structure and formation energy", "method": {"name": "r²SCAN", "program": "dft", "known_error": "On alloys and other crystals with few anions or none in our tests, it missed measured formation enthalpies by 0.05 eV per atom and volumes by 1.5% on average. Its competing phases and elements may have used any of our builds. Put on one zero, their energies agreed within 0.13 meV per atom in nine of ten, but about one magnetic run in fifty ended in another state."}, "notes": ["A learned potential took the relaxation's first steps, and DFT finished it. No distortion of lower symmetry was looked for, except any that an order of spins or orbitals brings, so the crystal may be unstable against one.", "The values with spin–orbit coupling rest on a further run, with no atom moved and the spins started along c. All the others leave it out.", "The hull is built from a list of measured and predicted phases of these elements, in the same method. Most of those were relaxed by a learned potential and then loosely by DFT, which in a few left the potential's cell as it was.", "In our tests the cohesive energies of 22 transition metals missed by 0.4 eV per atom on average, and a compound carries its elements' errors in proportion.", "The states at the Fermi level are averaged over about 0.1 eV.", "A label such as Ba1 counts that element's sites, in the structure's order.", "The formation energy is relative to bcc Ba, fcc Pd (ferromagnetic in r²SCAN, unlike the real metal; the moments lower that metal by about 10 meV per Pd atom) and grey Sn.", "Our list of phases has no other structure of this formula, so none was compared.", "r²SCAN puts grey tin, the reference for Sn, about 0.1 eV per atom too far below white tin, the metal (against the real difference in Mehl et al., arXiv:2010.07168). So a metal's formation energy can be about 0.1 eV too high for each Sn atom, as our fit to measured intermetallics also finds, with a wide scatter. That changes its energy above the hull only where elemental Sn is a competing phase."], "caution": "Some of these results are doubtful; see the notes after them.", "structure": {"cell": {"a": 10.591, "b": 15.698, "c": 7.806, "beta": 125.04}, "sites": [["Ba", "8f", 0.1209, 0.1831, 0.0953], ["Ba", "8f", 0.2181, 0.4497, 0.2812], ["Pd", "4e", 0, 0.0047, 0.25], ["Sn", "4e", 0, 0.634, 0.25]], "relaxed_in": "r²SCAN", "before_relaxation": {"source": "a calculated one from the Alexandria database", "space_group": "C2/c", "cell": {"a": 10.686, "b": 15.474, "c": 7.75, "beta": 123.65}, "sites": [["Ba", "8f", 0.1191, 0.1765, 0.0877], ["Ba", "8f", 0.2088, 0.442, 0.2814], ["Pd", "4e", 0, 0.0006, 0.25], ["Sn", "4e", 0, 0.6345, 0.25]]}}, "values": {"formation_energy_eV_per_atom": -0.524, "energy_above_hull_meV_per_atom": 86, "cohesive_energy_eV_per_atom": 3.11, "band_gap_eV": 0.0, "states_at_fermi_level_per_eV_per_atom": 0.67, "unenhanced_sommerfeld_coefficient_mJ_per_K2_per_mol_of_atoms": 1.59, "density_g_per_cm3": 4.84, "volume_Å3_per_atom": 44.27, "magnetic_order": "ferromagnetic", "kind_of_order_is_decided_in_this_method": false, "net_moment_μB_per_formula_unit": 0.48, "formation_energy_with_spin_orbit_eV_per_atom": -0.524, "band_gap_with_spin_orbit_eV": 0.0, "states_at_fermi_level_with_spin_orbit_per_eV_per_atom": 0.67, "dimensions_of_bonding": 3, "is_polar": false, "nearest_neighbours_Å": {"Ba–Pd": 3.21, "Ba–Sn": 3.55}, "neighbours": {"Ba1": "2 Sn at 3.55 and 3.63 Å, 2 Pd at 3.57 and 3.69 Å and 6 Ba at 3.92 to 4.45 Å", "Ba2": "2 Pd at 3.21 and 3.25 Å (74° apart), 2 Sn at 3.62 and 3.64 Å and 7 Ba at 3.92 to 4.45 Å", "Pd": "8 Ba at 3.21 to 3.69 Å", "Sn": "8 Ba at 3.55 to 3.64 Å"}, "shortest_distances_of_other_pairs_Å": {"Pd–Pd": 3.91}, "lowest_mixture_of_other_formulas": [{"formula": "Ba2Pd", "space_group": "R3m", "share_of_atoms": 0.5, "formation_energy_eV_per_atom": -0.452, "structure_is_from": "OQMD"}, {"formula": "Ba2Sn", "space_group": "Pnma", "share_of_atoms": 0.5, "formation_energy_eV_per_atom": -0.769, "structure_is_from": "the Materials Project"}], "energy_above_that_mixture_meV_per_atom": 86}, "notes_on_the_results": {"notes": ["The magnetic order is undecided, since a rougher run with opposed spins, which are slight within the atomic spheres, ended near or below parallel spins and wasn't followed up. DFT often gives a metal weak moments that the real one lacks, so this one's may not be real."]}, "run_times": {"relaxation_and_ground_state": ["The learned potential PET-MAD, first guess at the structure, which DFT may not use (12 atoms): 11 s on 4 vCPUs (Intel Xeon).", "r²SCAN single point, 2 runs (12 atoms): 24 s (60 k-points, light settings) and 30 s (3×3×3 k-mesh, spin-polarised) on 4 vCPUs (AMD EPYC).", "r²SCAN single point, 9 runs (spin-polarised, light settings): from 10 s (12 atoms, 60 k-points) to 57 s (24 atoms, 40 k-points) on 16 vCPUs, summing to 4.4 min.", "r²SCAN relaxation, 4 runs (12 atoms): from 24 s (168 k-points, 4 steps) to 61 s (80 k-points, spin-polarised, 7 steps) on 16 vCPUs, summing to 2.5 min.", "r²SCAN single point with band energies (12 atoms, 168 k-points, bands at 164 k-points, spin-polarised): 55 s on 16 vCPUs (AMD EPYC).", "r²SCAN single point with density of states (12 atoms, 36 k-points, 288-point k-mesh for the density of states, spin-polarised): 22 s on 16 vCPUs (AMD EPYC).", "r²SCAN+SOC single point with density of states (12 atoms, 36 k-points, 288-point k-mesh for the density of states): 2.2 min on 16 vCPUs (AMD EPYC).", "Together these used 2.9 vCPU-hours."]}}